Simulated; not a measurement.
{"formula": "Cu8SiSe6", "space_group": "Pmn2_1", "property": "point defect", "of": {"defect": "Cu on Si's site"}, "method": {"name": "r²SCAN supercell at one k-point, searched from several starting structures in PBEsol, corrected for its size, and set against HSE06's band edges", "program": "VASP 6.6.1, with our DFT code for the band edges and the permittivity, and pydefect 0.10.1 for the correction"}, "notes": ["Where Cu has a partly filled d or f shell, its levels are less sure, since r²SCAN misplaces such a shell.", "Each charge's spin was chosen at a k-point that splits degenerate levels, and in PBEsol unless another came close there, so a higher one may be the true one. Only the nearest neighbours are listed, so longer bonds may be left out.", "The remaining notes are on the crystal's structure and ground state.", "r²SCAN puts Cu's and Ag's filled d levels too high, so such a compound's gap is typically 0.6 to 1.1 eV too narrow, and can close."], "caution": "Some of these results are doubtful; see the notes after them.", "structure": {"cell": {"a": 7.23, "b": 7.201, "c": 10.213}, "sites": [["Cu", "2a", 0, 0.0866, 0], ["Cu", "2a", 0, 0.2516, 0.442], ["Cu", "4b", 0.2176, 0.601, 0.8134], ["Cu", "4b", 0.1886, 0.6492, 0.1274], ["Cu", "4b", 0.1868, 0.0032, 0.2069], ["Si", "2a", 0, 0.7547, 0.4762], ["Se", "2a", 0, 0.2838, 0.207], ["Se", "2a", 0, 0.5035, 0.6096], ["Se", "2a", 0, 0.7589, 0.9555], ["Se", "2a", 0, 1.0077, 0.6029], ["Se", "4b", 0.2396, 0.2519, 0.8557]], "relaxed_in": "r²SCAN", "starting_structure": "a measured one from the Crystallography Open Database"}, "values": {"host_band_gap_eV": 1.29, "stable_charges": null, "transition_levels": [{"charges": "0/-1", "above_valence_band_eV": null, "below_conduction_band_eV": null}, {"charges": "-1/-2", "above_valence_band_eV": null, "below_conduction_band_eV": null}, {"charges": "-2/-3", "above_valence_band_eV": null, "below_conduction_band_eV": null}], "formation_energy_with_fermi_level_at_valence_band_top_eV": {"0": null, "-1": null, "-2": null, "-3": 3.05}, "formation_energy_with_fermi_level_in_mid_gap_eV": null, "growth_for_these_energies": {"favours_the_defect": "most", "chemical_potentials_from_elements_at_0_K_eV": {"Cu": 0.0, "Si": -0.97}, "in_equilibrium_with": ["the phases into which the crystal would decompose, in its place", "elemental Cu", "solid Cu₃Se₂ from the Materials Project", "solid Cu₃SiSe₄ from OQMD"]}, "unpaired_electrons": {"-1": 2, "-2": 1, "-3": 0}}, "ground_state": {"method": "r²SCAN", "program": "our DFT code", "energy_above_hull_meV_per_atom": 74, "magnetic_order": "none"}, "notes_on_the_results": {"notes": ["By its imaginary polar vibration the perfect crystal would distort at 0 K, and these numbers are for the undistorted form.", "Charges from +1 to −3 were calculated, in a supercell of 60 atoms whose images lie 10.2 Å apart. There, at one mean-value k-point, away from Γ, VASP relaxed 16 defect structures with PBEsol, and then, with r²SCAN, the best at each charge that the defect held. A relaxation stops, often at its first step in the second functional, once it is predicted to gain under 4 meV more in the first or 8 meV in the second, and that gain is counted. One that runs out of steps may have up to 50 meV left. The size correction (after Kumagai and Oba) uses a static permittivity taken as 16.4 to 18.5 by axis. In our DFT code's perturbation theory with r²SCAN a polar vibration is imaginary, at 25i cm⁻¹, so the crystal has no static permittivity of its own, and that vibration is taken as real and very soft.", "Aligned by the mean electrostatic potential, HSE06's valence-band top lies 0.61 eV below r²SCAN's, and its conduction-band bottom 0.09 eV above r²SCAN's, whose gap is 0.59 eV with the supercell's settings. Unless it is said below, a deep level stays put while those edges move, so its depth changes by that edge's shift.", "The level (0/−1) isn't given: a further hole may well be held like the one before it, but this method can't show how deeply. It isn't known whether the defect can turn positive.", "At a charge of −3, it has 4 Se at 2.28 to 2.66 Å and 1 Cu at 2.46 Å, where Si had 4 Se at 2.23 to 2.26 Å, and lies 0.8 Å off the site, and 3 Cu atoms have moved 0.8 to 1.0 Å towards the defect's site. At a charge of −2, with one unpaired electron and 36% of the atoms' spin on one Cu and one Se, it has 4 Se at 2.29 to 2.44 Å and 1 Cu at 2.56 Å, where Si had 4 Se at 2.23 to 2.26 Å, and lies 0.4 Å off the site, and 3 Cu atoms have moved 0.8 to 1.0 Å towards the defect's site. At a charge of −1, with two unpaired electrons and 38% of the atoms' spin on one Cu and three Se, it has 4 Se at 2.28 to 2.37 Å and 1 Cu at 2.53 Å, where Si had 4 Se at 2.23 to 2.26 Å, and lies 0.3 Å off the site, and 3 Cu atoms have moved 1.0 to 1.1 Å towards the defect's site.", "These energies put the crystal 74 meV per atom above its competing phases of other formulas, so it is taken as level with them, which narrows the chemical potentials' range or fixes them.", "The following capture's numbers are only for information, and aren't settled, since the energy of one of its two charges isn't. At a charge of −2 the defect can capture a hole from the valence-band top, which frees 0.91 eV. The energy that the atoms then give to phonons is uncertain, since before they move the captured carrier may lie partly in a band, so it isn't given, and nor is what follows from it. Any error in HSE06's gap passes into these energies. Transitions within Cu's own d or f shells weren't calculated.", "This method gives each carrier all of its band edge's move from r²SCAN to HSE06, or none of it, though a carrier may really take a part. Carriers that several atoms near the defect share are given none, which may leave the calculated state too low at a charge of −1 and −2. Carriers in a wide orbital are given all of it, which raises the calculated state by 2.4 eV at a charge of +1, and may be too much. So the energy at a charge of +1, −1 or −2 turns on that, and isn't settled. That leaves the list of stable charges, the formation energy in mid-gap and the levels (0/−1), (−1/−2) and (−2/−3) unsettled.", "These further numbers aren't settled. By r²SCAN's own states, at +1, 0, −1, −2 and −3, (0/−1) lies 0.57 eV inside the valence band. A carrier in a wide orbital is counted from its band edge there, and moves with it from r²SCAN to HSE06. The energy of so spread a hole depends on the cell. At its one k-point, the perfect crystal's highest filled level lies 0.19 eV below the valence-band top.", "These numbers aren't settled, and are only for information. The charges that came out stable are 0, −1, −2 and −3. With the Fermi level at the valence-band top, the formation energy came out at 2.32 eV at a charge of +1, 0.89 eV or less at 0, 0.93 eV at −1 and 1.84 eV at −2. A bound isn't a run's energy, but that of the next charge with a weakly bound carrier added. Counted from the valence-band top, the runs put the level (−1/−2) at 0.91 eV and the level (−2/−3) at 1.21 eV. In mid-gap the formation energy came out at 0.28 eV.", "With the Fermi level less than 0.28 eV below the conduction-band bottom its energy is below zero, so it would form until it had pushed the Fermi level back. No growth is in equilibrium with so unstable a crystal. Its own atoms' chemical potentials are on average 0.07 eV higher than those that are used, and one element's may be many times that, which would shift the formation energies, but not the levels."], "on_the_method": {"known_error": "This sort of defect wasn't checked systematically, but donors' levels deeper than 0.1 eV were 0.4 eV from measured ones on average, and anion vacancies' 0.6 eV; formation energies were 0.5 eV off for Schottky and Frenkel pairs, nearly all in halides, and a like calculation of neutral oxygen vacancies was 0.8 eV off."}}, "run_times": {"this_property": ["Our DFT code, r²SCAN single point (30 atoms, 24 k-points): 47 s on 4 vCPUs (AMD EPYC).", "Our DFT code, HSE06 single point with band energies (30 atoms, 36 k-points, bands at 2 k-points): 11 min on 32 vCPUs (AMD EPYC).", "Our DFT code, r²SCAN single point with band energies (30 atoms, 32 k-points, bands at 4 k-points): 61 s on 4 vCPUs (AMD EPYC).", "Our DFT code, r²SCAN DFPT Γ-point phonons, permittivity and Born charges with their ground state (30 atoms, 72 k-points, further k-points of its own for the field's response): 12 min on 16 vCPUs (AMD EPYC).", "Our DFT code, r²SCAN DFPT Γ-point phonons with their ground state (30 atoms, 280 k-points): 26 min on 16 vCPUs (AMD EPYC).", "pydefect, finite-size charge corrections, 19 runs: 2 to 3 s each on 4 vCPUs, summing to 40 s.", "Its runs, timed or not, include those on the perfect crystal, and any on an element, but not those behind its hull of competing phases."]}}